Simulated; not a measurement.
{"formula": "YBiCr2O8", "space_group": "F222", "property": "magnetocrystalline anisotropy and orbital moments", "method": {"name": "r²SCAN with spin–orbit coupling, by second variation with a local stand-in for r²SCAN's exchange–correlation kernel in the spins' response", "program": "dft", "known_error": "On insulators with first-row d³ or high-spin d⁵ ions in our tests, it missed the measured anisotropy by up to 0.35 meV per magnetic atom."}, "notes": ["The finest k-mesh has 2,048 points, with 98 empty bands and a smearing of 0.1 eV.", "An element's sites are numbered as they come in the structure.", "The remaining notes are on the crystal's structure and ground state.", "r²SCAN+U can choose the wrong magnetic order, or give one to a crystal that really has none.", "With a U, an order of the d orbitals can distort a crystal far more than it really does."], "caution": "Some of these results are doubtful; see the notes after them.", "structure": {"cell": {"a": 6.331, "b": 10.078, "c": 10.277}, "sites": [["Y", "4a", 0, 0, 0], ["Bi", "4c", 0.25, 0.25, 0.25], ["Cr", "4b", 0, 0, 0.5], ["Cr", "4d", 0.25, 0.25, 0.75], ["O", "16k", 0.081, 0.1597, 0.8431], ["O", "16k", 0.1753, 0.093, 0.4147]], "relaxed_in": "r²SCAN+U (U = 1 eV on Cr)", "starting_structure": "a calculated one, made by putting other elements into a structure from the Materials Project or the Crystallography Open Database and relaxing it with the learned potential PET-OMat"}, "values": {"anisotropy_constant_MJ_per_m3": null}, "ground_state": {"method": "r²SCAN+U", "program": "dft", "energy_above_hull_meV_per_atom": 48, "magnetic_order": "ferromagnetic"}, "notes_on_the_results": {"notes": ["None of the figures below is given as a value, since r²SCAN loses the gap that the crystal has in its ground state.", "Spin–orbit coupling is added to the collinear state by second variation. In r²SCAN the spin moments within atomic spheres are Cr1 0.81, Cr2 0.82 μB. This calculation leaves out the U, so its moments and gap differ from the ground state's. The net spin moment gives μ₀M = 0.14 T.", "The easiest direction comes out as b. Spins along a cost 0.113 meV per magnetic atom more, and along c, the hardest, 0.524. The barrier between the first two is K = 0.221 MJ/m³, to within about 0.018 from the k-points and their smearing.", "Orbital moments within atomic spheres, in second variation, with the spins along b and then along a, and positive where parallel to the atom's spin: Cr1 −0.036 and −0.025; Cr2 −0.008 and −0.018 μB.", "The remaining notes are on the crystal's structure and ground state.", "The crystal's relaxation began in space group I-4m2 with 12 atoms in the primitive cell, and didn't keep that symmetry.", "In our tests on oxides of tetravalent or pentavalent Cr, so narrow a gap in r²SCAN with a U was typically a quarter of HSE06's. So it may be several times too narrow, though the only one that we could set against measurement was too wide."]}, "run_times": {"this_property": ["r²SCAN single point with force-theorem magnetic anisotropy (12 atoms, 105 k-points, spin-polarised): 81 s on 4 vCPUs (AMD EPYC).", "r²SCAN single point with force-theorem magnetic anisotropy, 2 runs (12 atoms, 256 k-points, spin-polarised): 79 s and 3.8 min (2,048-point k-mesh for the non-self-consistent bands) on 16 vCPUs (AMD EPYC).", "pymatgen, Ewald sums of magnetic dipoles: 1 s on 4 vCPUs (AMD EPYC).", "Together these used 88 vCPU-minutes."]}}